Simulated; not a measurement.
{"formula": "SrCuScSe3", "space_group": "P2_1/m", "property": "effective masses", "method": {"name": "r²SCAN without spin–orbit coupling or phonons, as the bare bands' conductivity masses, averaged over each edge's carriers at 300 K", "program": "The DFT code and BoltzTraP2 26.3.1"}, "notes": ["A carrier's mass is the harmonic mean over directions.", "The distance to the next band is the least at one k-point, among the states within 0.1 eV of the edge.", "Coordinates of k are in the reciprocal axes of the conventional cell.", "The remaining notes are on the crystal's structure and ground state.", "r²SCAN puts Cu's and Ag's filled d levels too high, so such a compound's gap is typically 0.6 to 1.1 eV too narrow, and can close."], "caution": "Some of these results are doubtful; see the notes after them.", "structure": {"cell": {"a": 8.25, "b": 3.975, "c": 8.936, "beta": 105.5}, "sites": [["Sr", "2e", 0.1986, 0.25, 0.2465], ["Cu", "2e", 0.0796, 0.25, 0.5853], ["Sc", "2e", 0.676, 0.25, 0.1618], ["Se", "2e", 0.1067, 0.25, 0.8649], ["Se", "2e", 0.5533, 0.25, 0.8432], ["Se", "2e", 0.7656, 0.25, 0.4726]], "relaxed_in": "r²SCAN", "starting_structure": "a calculated one from the Open Quantum Materials Database"}, "values": {"electron_mass_mₑ": 0.62, "electron_masses_by_direction_mₑ": {"along b": 0.35, "along a": 0.52, "normal to the ab plane": 24}, "electron_density_of_states_mass_mₑ": 1.2, "effective_density_of_conduction_states_at_300_K_per_cm3": 3.2e+19, "conduction_bottom_at": "zone-boundary point k = (0, 0, 0.5)", "distance_to_the_next_conduction_band_eV": 0.38, "hole_mass_mₑ": 0.98, "hole_masses_by_direction_mₑ": {"along b": 0.38, "at 11° from [101]": 2.8, "at 6° from [10−1]": 17}, "hole_density_of_states_mass_mₑ": 2.0, "effective_density_of_valence_states_at_300_K_per_cm3": 6.8e+19, "valence_top_at": "Γ", "distance_to_the_next_valence_band_eV": 0.24}, "ground_state": {"method": "r²SCAN", "program": "dft", "energy_above_hull_meV_per_atom": 6, "magnetic_order": "none"}, "notes_on_the_results": {"notes": ["The gap of these bands, 0.63 eV, is well under HSE06's with spin–orbit coupling, 1.29, so their edges may be other states than the real ones, or have other shapes.", "The remaining notes are on the crystal's structure and ground state.", "The crystal lies 6 meV per atom above another structure of this formula, one from OQMD in space group Cmcm."], "on_the_method": {"known_error": "These bands' gap is far from HSE06's, which our tests don't cover, and a light band's mass can then be off by a factor of two or more."}}, "run_times": {"this_property": ["r²SCAN single point with band energies, 6 runs (12 atoms, 80 k-points): from 14 s (bands at 59 k-points) to 22 s (bands at 257 k-points) on 16 vCPUs (AMD EPYC), summing to 1.7 min.", "BoltzTraP2, band interpolation and Boltzmann transport (12 atoms, 4 bands, 698 irreducible k-points): 22 s on 4 vCPUs (AMD EPYC).", "Together these used 29 vCPU-minutes."]}}